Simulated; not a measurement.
{"formula": "Ag2VI3O11", "space_group": "Pbca", "property": "a calculation that gave no result", "of": "relaxed structure and ground state", "method": {"name": "BEEF-vdW", "program": "VASP 6.6.1", "in_general": "The crystal is relaxed with density functional theory in VASP, a plane-wave PAW code, using BEEF-vdW, a nonlocal van der Waals functional that was trained on molecules, solids and surfaces, with spin. DFT starts from a learned potential's guess (PET-MAD or PET-OMat) where that lies near the starting structure, and from the starting structure too where the guess goes far. A few collinear magnetic orders are tried wherever a moment survives, and the relaxation keeps the starting symmetry unless such an order lowers it. All this is at 0 K, for perfectly ordered crystals, without zero-point energy, spin–orbit coupling or a Hubbard U. VASP gives the energies, forces and stresses, and our own optimiser moves the atoms and the cell, with the stress corrected for the finite cutoff."}, "notes": ["Its times may leave out other runs that it had begun."], "structure": {"relaxed_in": null, "starting_structure": "a measured one from the Crystallography Open Database", "before_relaxation": {"space_group": "Pbca", "cell": {"a": 7.172, "b": 35.245, "c": 7.776}, "sites": [["Ag", "8c", 0.0529, 0.0834, 0.2249], ["Ag", "8c", 0.0536, 0.2385, 0.7829], ["V", "8c", 0.0485, 0.5805, 0.7778], ["I", "8c", 0.1777, 0.6847, 0.0531], ["I", "8c", 0.1871, 0.6484, 0.5332], ["I", "8c", 0.2482, 0.0076, 0.0165], ["O", "8c", 0.0179, 0.1196, 0.8801], ["O", "8c", 0.0458, 0.6867, 0.4612], ["O", "8c", 0.0545, 0.5301, 0.9022], ["O", "8c", 0.0561, 0.0369, 0.9447], ["O", "8c", 0.0747, 0.1869, 0.4173], ["O", "8c", 0.0835, 0.6055, 0.947], ["O", "8c", 0.1813, 0.6896, 0.8229], ["O", "8c", 0.202, 0.6213, 0.3351], ["O", "8c", 0.2211, 0.5312, 0.2225], ["O", "8c", 0.2207, 0.7336, 0.1053], ["O", "8c", 0.2348, 0.0738, 0.6925]]}}, "notes_on_the_results": {"notes": ["It was stopped before it finished."]}, "run_times": {"this_calculation": ["The learned potential PET-OMat, first guess at the structure, which DFT may not use (136 atoms): 37 s on 4 vCPUs (AMD EPYC).", "VASP, BEEF-vdW single point, 2 runs (136 atoms, 9 k-points, spin-polarised, light settings): 2.2 to 2.5 h each on 32 vCPUs (AMD EPYC).", "The learned potential PET-OMat, finite-difference Hessian to precondition DFT's relaxation, 2 runs (136 atoms): 48 to 52 s each on 4 vCPUs (AMD EPYC).", "VASP, BEEF-vdW relaxation, unfinished, 2 runs (136 atoms): 5.0 h (12 k-points) and 5.0 h (4 k-points) on 32 vCPUs (AMD EPYC).", "Together these used 471 vCPU-hours."]}}